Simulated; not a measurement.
{"formula": "K2Be5As4", "space_group": "Cmcm", "property": "spin–orbit splittings at the band edges", "method": {"name": "r²SCAN with spin–orbit coupling", "program": "dft", "known_error": "In our tests on 11 semiconductors with no atom heavier than tellurium, r²SCAN's split-off energies were typically 5% under the measured ones (in Carrier and Wei, arXiv:cond-mat/0403409), while its gaps are usually too narrow, and its spin splittings have had only one test against measurement (Sakano et al., arXiv:1205.3005)."}, "notes": ["The bands, and so the gap, were made self-consistent with spin–orbit coupling, with no atom moved.", "The crystal has an inversion, which with time reversal keeps every level twofold, so no band's spins are split.", "Coordinates of k are in the reciprocal axes of the conventional cell.", "The remaining notes are on the crystal's structure and ground state.", "The gap in r²SCAN is typically 20 to 30% too narrow, by our tests."], "structure": {"cell": {"a": 10.719, "b": 6.43, "c": 10.782}, "sites": [["K", "8e", 0.2229, 0, 0], ["Be", "4c", 0, 0.0056, 0.25], ["Be", "8f", 0, 0.3516, 0.6142], ["Be", "8g", 0.1354, 0.3952, 0.25], ["As", "8f", 0, 0.2793, 0.0975], ["As", "8g", 0.1578, 0.7623, 0.25]], "relaxed_in": "r²SCAN", "starting_structure": "a guess, made by putting other elements into another crystal's structure, and relaxing or resizing it with learned potentials"}, "values": {"r²SCAN_gap_without_the_coupling_eV": 1.56, "r²SCAN_gap_with_the_coupling_eV": 1.51, "valence_top_at": "Γ", "conduction_bottom_at": "zone-boundary point k = (1, 0, 0)", "valence_spin_splitting_meV": 0, "valence_spin_splitting_coefficient_α_eV_Å": 0, "conduction_spin_splitting_meV": 0, "conduction_spin_splitting_coefficient_α_eV_Å": 0}, "ground_state": {"method": "r²SCAN", "program": "dft", "energy_above_hull_meV_per_atom": 42, "magnetic_order": "none"}, "notes_on_the_results": {"notes": ["Without the coupling, neither edge is a threefold level that lies clear of the other bands, so no split-off energy is given."]}, "run_times": {"this_property": ["r²SCAN+SOC single point with band energies (22 atoms, 32 k-points, with a search for the band edges over many further k-points): 10 s on 16 vCPUs (AMD EPYC)."]}}